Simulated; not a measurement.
{"formula": "Cs2MnNp2S6", "space_group": "C2/m", "property": "refractive index and optical absorption", "method": {"name": "r²SCAN+rVV10 by independent particles, moved to HSE06's gap, without excitons, local fields, phonons or spin–orbit coupling", "program": "dft", "known_error": "We have no test on magnets, and in our tests on 54 other crystals with direct gaps over 1.2 eV, it missed the refractive index measured below the gap by 3% on average."}, "notes": ["Spin–orbit coupling, which is left out, splits a partly filled f shell, and may change the gap and this spectrum markedly.", "The onsets share the error of HSE06's gap. We have no test on such magnets, and in our tests on four magnetic dioxides of actinides HSE06 missed the measured gap by 0.3 eV on average.", "The remaining notes are on the crystal's structure and ground state.", "A partly filled 5f shell has several states in r²SCAN, and a calculation can end in one that is up to 0.1 eV per atom above the lowest, with another gap and another ranking of the magnetic orders.", "The ground state's moments on neptunium are the spins alone, without the orbital moments that spin–orbit coupling brings. The real moments on neptunium, and their order, may be quite different, or they may vanish.", "r²SCAN puts the filled 5f levels of neptunium too high and the empty ones too low, so the real gap may be much wider than r²SCAN's.", "r²SCAN+rVV10 can choose the wrong magnetic order, or give one to a crystal that really has none."], "caution": "Some of these results are doubtful; see the notes after them.", "structure": {"cell": {"a": 6.829, "b": 11.789, "c": 8.464, "beta": 105.22}, "sites": [["Cs", "4g", 0, 0.1648, 0], ["Mn", "2c", 0, 0, 0.5], ["Np", "4h", 0, 0.3335, 0.5], ["S", "4i", 0.2698, 0, 0.325], ["S", "8j", 0.2231, 0.165, 0.6765]], "relaxed_in": "r²SCAN+rVV10", "starting_structure": "a calculated one from the Alexandria database"}, "values": {"refractive_index_at_long_wavelengths": 2.24, "electronic_permittivity": 5.02, "refractive_index_at_589_nm": 2.5, "refractive_index_at_589_nm_by_polarisation": {"perpendicular to the ab plane": 2.18, "at 33° from b": 2.55, "at 33° from a": 2.73}, "birefringence_at_long_wavelengths": 0.241, "birefringence_at_589_nm": 0.55, "abbe_number": null, "onset_of_direct_absorption_at_1_per_μm_eV": 2.21, "onset_above_band_gap_eV": 0.02, "onset_of_direct_absorption_at_10_per_μm_eV": 2.36, "direct_absorption_at_589_nm_per_μm": 0, "efficiency_of_an_ideal_solar_cell_0.5_μm_thick_by_direct_absorption_percent": 17.8}, "ground_state": {"method": "r²SCAN+rVV10", "program": "dft", "energy_above_hull_meV_per_atom": 21, "magnetic_order": "antiferromagnetic"}, "notes_on_the_results": {"notes": ["Every transition is moved up by 1.20 eV, which makes the least direct gap 2.21 eV, as in HSE06. The band gap in HSE06 is 2.19 eV, and without phonons nothing is absorbed between the two.", "The transition across r²SCAN+rVV10's least direct gap is weak: its Kane energy 2|p|²/m is 0.10 eV, as a mean over polarisations. That is summed over the 2 transitions within about 0.03 eV of the lowest. The first transition at that point whose mean Kane energy is 1 eV or more lies 2.82 eV higher.", "Some polarisation reaches 1 per μm at 2.21 eV, and at 2.60 eV all of them do, a spread of 0.39 eV. The first polarisation lies at 35° from a and the last perpendicular to the ab plane, 89° apart.", "Up to 9 eV, the mean ε₂, smoothed by 0.1 eV, has peaks of 1.5 at 2.8 eV, 3.3 at 4.0 eV and 5.1 at 6.1 eV.", "The mean index rises by 0.1746 from 656 to 486 nm, for an Abbe number of 8.6, which doesn't count, since the crystal absorbs at or near those wavelengths.", "Sunlight (AM1.5G) offers 10.8 mA/cm² above the band gap of 2.19 eV, of which a film 500 nm thick on a mirror, with no reflection at its front, absorbs 10.2. With only the radiative loss of a perfect absorber with that gap, a film's efficiency would be 17.8%. That is as uncertain as the absorption near the edge.", "The shift exceeds the gap that it corrects, so the strength of the absorption near the edge is uncertain. Where that absorption is strong, the index is uncertain too, even at long wavelengths. In a magnet one shift for all transitions is crude, and those within an ion's own shell, which colour many such crystals, are missing. Its magnetic order, with its orbitals, has less symmetry than the given structure, and so adds to any difference between polarisations. Domains, or warmth, would average that part out. With Np, spin–orbit coupling could lower the edge by anything from almost nothing to about 1.2 eV, and no value from this spectrum is corrected for that. If p, d or f levels of Np form a band edge, spin–orbit coupling mixes them, which can brighten a weak or forbidden transition, though not one that parity forbids, and can shrink the spread between polarisations. r²SCAN+rVV10 misplaces the f levels of Np, so the transitions from or to them are unreliable."]}, "run_times": {"this_property": ["HSE06 single point with band energies, 2 runs (22 atoms, 12 k-points, bands at 7 k-points, spin-polarised): 11 to 18 min each on 32 vCPUs (Intel Xeon).", "PBEsol+U single point, 2 runs (22 atoms, 6 k-points, spin-polarised): 40 s to 1.7 min each on 4 vCPUs (Intel Xeon).", "PBEsol+U single point (22 atoms, 6 k-points, spin-polarised): 1.8 min on 16 vCPUs (Intel Xeon).", "PBEsol+U search for the lowest filling of the orbitals (22 atoms, 6 k-points, spin-polarised, light settings): 5.0 min on 4 vCPUs (Intel Xeon).", "r²SCAN+rVV10 single point with independent-particle optics (22 atoms, 72 k-points, 173 empty bands, k·p interpolation between the k-points, spin-polarised): 47 min on 32 vCPUs (Intel Xeon).", "r²SCAN+rVV10 single point with independent-particle optics (22 atoms, 72 k-points, 1 k-point for the optics, 93 empty bands, spin-polarised): 18 min on 16 vCPUs (Intel Xeon).", "Together these used 46 vCPU-hours."]}}